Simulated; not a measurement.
{"formula": "Zr6IrP2", "space_group": "P-62m", "property": "optical response and colour of a metal", "method": {"name": "r²SCAN", "program": "our DFT code", "known_error": "In our tests on 21 metals, its reflectance near 633 nm missed the measured one by 4 percentage points in the median, but by 19 to 28 in copper, TiN and AuAl₂, and in an earlier test by 38 in VN."}, "notes": ["The spectrum is that of independent particles, without local fields or spin–orbit coupling. The free electrons' damping isn't calculated, but taken as 0.1 eV. The transitions between bands are smeared by 0.1 eV, and their lifetimes, which would smooth peaks and dips, are left out.", "A reflectance is a flat surface's at normal incidence, and the colour is that of its mirror reflection in daylight. They and ε are means over polarisations. The film is free-standing and has that mean ε, and the sunlight is AM1.5G. The sphere is far smaller than the wavelength, and a value for a range is a mean over photon energy.", "The lowest plasmon is taken as the first energy at which ε₁ rises through zero with an ε₂ under 2, or under 5 if that zero is sharp. The strongest peak of energy loss can lie far higher. Over 8 eV ε₁ often grazes zero, so the plasmon can be many eV wide, and another zero could have counted. Its energy hasn't been tested against measurement."], "structure": {"cell": {"a": 7.428, "c": 3.629}, "sites": [["Zr", "3f", 0.4171, 0, 0], ["Zr", "3g", 0.7395, 0, 0.5], ["Ir", "1a", 0, 0, 0], ["P", "2d", "1/3", "2/3", 0.5]], "relaxed_in": "r²SCAN", "starting_structure": "a calculated one from the Open Quantum Materials Database"}, "values": {"unscreened_plasma_energy_of_free_electrons_eV": 3.22, "least_unscreened_plasma_energy_over_polarisations_eV": 2.56, "polarisation_of_plasmon_and_onset": "along c", "lowest_plasmon_eV": 17.91, "interband_onset_eV": null, "reflectance_percent": {"450 nm": 51, "550 nm": 57, "633 nm": 59, "650 nm": 60}, "permittivity_at_633_nm": {"ε1": -2.4, "ε2": 24}, "interband_ε2": {"0.5 eV": 72, "0.75 eV": 50, "1 eV": 36, "1.25 eV": 33, "1.5 eV": 31, "2 eV": 23, "3 eV": 13, "5 eV": 11}, "plasmonic_quality_−ε1/ε2_at_633_nm": 0.1, "colour_CIELAB": {"L*": 80, "a*": -1, "b*": 4, "C*": 4}, "sunlight_absorbed_by_an_opaque_piece_percent": 41, "daylight_through_a_10_nm_film_percent": 20, "width_of_hyperbolic_range_eV": 0.0, "absorption_of_a_small_sphere_in_water_um2_per_um3": {"400 to 700 nm": 15, "700 to 1350 nm": 4.0}, "mean_interband_ε2_from_800_to_2500_nm": 41}, "ground_state": {"method": "r²SCAN", "program": "our DFT code", "energy_above_hull_meV_per_atom": 67, "magnetic_order": "none"}, "repeats": [{"of": "a metal's optical spectrum", "report": ["Where the record gives no value, any figure that this repeat has for it isn't a value either.", "Optical spectrum by independent particles, in VASP with r²SCAN, on the structure that r²SCAN relaxed in our DFT code, without local fields or spin–orbit coupling. It takes from our DFT code what the highest bands add to ε₁. The free electrons' damping isn't calculated, but taken as 0.1 eV. VASP smears the transitions by 0.22 eV, against 0.1 in our DFT code, so more of the lowest ones' absorption can show at 0.5 eV.", "The free electrons' plasma energy is 3.22 eV (2.5 across c and 4.3 along c). The plasmon is given for light polarised along c, where the crystal conducts best. That polarisation's ε₁ first rises through zero at 3.21 eV, but with an ε₂ of 11 that is too damped to count as a plasmon. The lowest zero that is sharp, or has little loss, is the plasmon at 18.02 eV.", "The transitions between bands give a mean ε₂ of 73 at 0.5 eV, 40 at 1 eV, 24 at 2 eV, 14 at 3 eV and 11 at 5 eV. For light polarised along c, their ε₂ is already over 1 at 0.3 eV, the lowest energy that is looked at, so no onset is given. A clear window, in which it stays under 1 just above the plasmon, is looked for only where the plasmon lies under 5 eV.", "At 633 nm (1.96 eV) the mean ε is −1.8 + 25i, so that −ε₁/ε₂ is 0.07, and a flat surface reflects 59%, as a mean over polarisations. By axis, ε is 0.68 + 25i across c and −6.6 + 24i along c. By axis it reflects 57% across c and 62% along c, a contrast of 5 points.", "It reflects 52% at 450 nm, 56% at 550 nm and 59% at 650 nm. In daylight that is a lightness L* of 80, with a* = 0 (red is positive and green negative) and b* = 4 (yellow is positive and blue negative), for a chroma of 4.", "An opaque piece absorbs 41% of sunlight (AM1.5G), and a free film 10 nm thick, with its ε averaged over directions, would pass 20% of daylight.", "A sphere of it in water, far smaller than the wavelength, has a cross-section for absorption, in μm² for each μm³, of 14 from 400 to 700 nm and 4.1 from 700 to 1350 nm, as means over photon energy. It has no strong, clear peak between 0.5 and 5 eV, but rises to 46 by 5 eV. The sphere's plasmon needs ε₁ near −3.5 and a small ε₂.", "From 800 to 2500 nm the transitions between bands give a mean ε₂ of 43. Within that range their ε₂ is 73 at 0.5 eV, 52 at 0.75 eV, 40 at 1 eV, 33 at 1.25 eV and 31 at 1.5 eV.", "From 0.3 eV, the lowest energy that is looked at, to 2.76 eV, ε₁ is negative for one polarisation and positive for another, and that is the widest of several such stretches. But to count as hyperbolic it has to be larger in size than ε₂ in both, and no such range is 0.05 eV wide. Within that stretch it comes nearest at 1.60 eV, where ε is 7.5 + 31i across c and −7.6 + 32i along c.", "These values are from the mean of the spectra on several k-meshes, whose plasma energies are 3.2, 3.2 and 3.2 eV."]}], "notes_on_the_results": {"notes": ["The free electrons' plasma energy is 3.22 eV (2.6 across c and 4.2 along c). The plasmon is given for light polarised along c, where the crystal conducts best. That polarisation's ε₁ first rises through zero at 3.22 eV, but with an ε₂ of 10 that is too damped to count as a plasmon. The lowest zero that is sharp, or has little loss, is the plasmon at 17.91 eV.", "For light polarised along c, the ε₂ of the transitions between bands is already over 1 at 0.3 eV, the lowest energy that is looked at, so no onset is given. A clear window, in which it stays under 1 just above the plasmon, is looked for only where the plasmon lies under 5 eV.", "At 633 nm, depending on the polarisation, it reflects 57% across c and 62% along c, a contrast of 5 points.", "The absorption of a small sphere of it in water has no strong, clear peak between 0.5 and 5 eV, but rises to 46 μm² per μm³ by 5 eV. The sphere's plasmon needs ε₁ near −3.5 and a small ε₂.", "From 0.78 eV to 1.90 eV, ε₁ is negative for one polarisation and positive for another, and that is the widest of several such stretches. But to count as hyperbolic it has to be larger in size than ε₂ in both, and no such range is 0.05 eV wide. Within that stretch it comes nearest at 1.62 eV, where ε is 8.3 + 34i across c and −7.7 + 33i along c."]}, "run_times": {"this_property": ["Our DFT code, r²SCAN single point with independent-particle optics (9 atoms, 432 k-points, 138 bands, k·p interpolation between the k-points): 67 s on 4 vCPUs (AMD EPYC)."]}}